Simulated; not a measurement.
{"formula": "C8H14", "space_group": "P2_1/c", "property": "effective masses", "method": {"name": "r²SCAN+rVV10 without spin–orbit coupling or phonons, as the bare bands' conductivity masses, averaged over each edge's carriers at 300 K", "program": "The DFT code and BoltzTraP2 26.3.1"}, "notes": ["A carrier's mass is the harmonic mean over directions.", "The distance to the next band is the least at one k-point, among the states within 0.1 eV of the edge.", "Values are capped at 50 mₑ. A heavier mass is only rough, and the interpolation's noise can make it far too light.", "Coordinates of k are in the reciprocal axes of the conventional cell.", "The remaining notes are on the crystal's structure and ground state.", "In a crystal of molecules, the gap in r²SCAN+rVV10 was typically 35 to 45% narrower than by G₀W₀ in our tests."], "caution": "Some of these results are doubtful; see the notes after them.", "structure": {"cell": {"a": 9.213, "b": 4.808, "c": 8.303, "beta": 100.3}, "sites": [["C", "4e", 0.0401, 0.067, 0.4375], ["C", "4e", 0.1947, 0.5533, 0.9418], ["C", "4e", 0.2743, 0.0898, 0.3238], ["C", "4e", 0.3941, 0.2456, 0.3672], ["H", "4e", 0.0256, 0.5419, 0.1855], ["H", "4e", 0.0491, 0.2082, 0.9601], ["H", "4e", 0.1849, 0.7761, 0.913], ["H", "4e", 0.2269, 0.0665, 0.1944], ["H", "4e", 0.2587, 0.536, 0.066], ["H", "4e", 0.4441, 0.2299, 0.9951], ["H", "4e", 0.4478, 0.1489, 0.7783]], "relaxed_in": "r²SCAN+rVV10", "starting_structure": "a measured one from the Crystallography Open Database"}, "values": {"electron_mass_mₑ": 2.5, "electron_masses_by_direction_mₑ": {"at 15° from a": 1.6, "along b": 1.9, "at 15° from the normal to the ab plane": 13}, "electron_density_of_states_mass_mₑ": 4.6, "effective_density_of_conduction_states_at_300_K_per_cm3": 2.5e+20, "conduction_bottom_at": "near k = (0.36, 0, −0.47)", "distance_to_the_next_conduction_band_eV": 0.0, "hole_mass_mₑ": 3.2, "hole_masses_by_direction_mₑ": {"along a": 1.8, "along b": 2.8, "normal to the ab plane": "over 50"}, "hole_density_of_states_mass_mₑ": 7.3, "effective_density_of_valence_states_at_300_K_per_cm3": 5e+20, "valence_top_at": "near k = (0.5, 0.44, 0)", "distance_to_the_next_valence_band_eV": 0.0}, "ground_state": {"method": "r²SCAN+rVV10", "program": "dft", "energy_above_hull_meV_per_atom": 130, "magnetic_order": "none"}, "notes_on_the_results": {"notes": ["Holes, whose edge lies at a point near k = (0.5, 0.44, 0): 1.81 mₑ along a, 2.80 along b and 77 normal to the ab plane, with a harmonic mean of 3.25. Their density-of-states mass, with all bands and valleys, is 7.34 mₑ. At the edge's own wavevector, the next band lies 0.02 eV lower. Among the states within 0.1 eV of the edge, that vertical distance falls to zero.", "The remaining notes are on the crystal's structure and ground state.", "Its volume ends 9% smaller than in the measured structure from which it began. The calculation leaves out thermal and zero-point expansion."], "on_the_method": {"known_error": "We have no test on crystals of molecules or on bands as narrow as its holes', whose masses depend strongly on the functional, and whose real carriers often hop as small polarons."}}, "run_times": {"this_property": ["r²SCAN+rVV10 single point with band energies, 7 runs (44 atoms, 32 k-points): from 5 s (bands at 2 k-points) to 21 s (bands at 294 k-points) on 16 vCPUs, summing to 82 s.", "BoltzTraP2, band interpolation and Boltzmann transport (44 atoms, 6 bands, 597 irreducible k-points): 20 s on 4 vCPUs (AMD EPYC).", "Together these used 23 vCPU-minutes."]}}